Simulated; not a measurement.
{"material": "amorphous Sb₃₉Ge₁₉Te₂₄Se₁₈", "family": "selector and phase-change alloys", "design": {"base": "Sb", "second": "Ge", "second_percent": 19, "third": "Se", "third_percent": 18, "fourth": "Te", "fourth_percent": 24}, "nominal_atomic_percent": {"Ge": 19.0, "Sb": 39.0, "Se": 18.0, "Te": 24.0}, "method": "One cell of this glass, which learned potentials quenched from the melt and DFT then relaxed. One cell's values scatter about the glass's. The melts were cooled under a load, which was chosen to bring six trial glasses near their measured densities. So fast a quench leaves more disorder than a real glass has, and the composition may really crystallise or unmix. VASP then calculated the cells in r²SCAN+rVV10 at one k-point, without spin. A cell counts as relaxed if no force is over 0.15 eV/Å. A learned potential proposes how the ions follow a strain or a field, and directions in which it slides are pinned. That can leave one cell's modulus a fifth too high. The moduli are Voigt's averages, an upper bound. Neighbours are counted within 0.4 Å of the sum of their covalent radii but not across four-membered rings, and their means are over the atoms. The mean bond length averages each kind of bond's median. The formation energy is from the elements' crystals and molecules, whose runs had their own cutoff and k-meshes, with no correction. The electrons' responses are plain r²SCAN's. The spectrum is of independent electrons on a finer mesh, with the empty bands raised by HSE06's shift. Tauc's line is fitted where α is 100,000 to 400,000 per cm. The index is at 1550 nm, from that spectrum alone. The index leaves out the defects' absorption, below the Tauc gap or under 0.25 eV in r²SCAN. A nearly gapless cell's index can be a fifth from the others'.", "check_against_measurements": {"summary": "Against measurements on chalcogenide films and glasses, this method's mean error, and its root-mean-square error in a change, were: density 3% low and 4% (32 cases, and 1 with no value); Young's modulus 14% low and 20% (32 cases); index 7% high and 11% (18 cases); dielectric constant κ 4% high and 24% (8 cases, and 2 with no value); Tauc gap 22% low and 29% (27 cases). Over amorphous materials of all sorts, they were 1% high and 2% for 50 bond lengths, and 1% high and 13% for 53 coordination numbers. Between like materials the Tauc gap did no better than predicting no change. There were too few cases to judge dielectric constant κ. No formation energy or thermal conductivity was compared.", "properties": {"density": {"bar": "met", "least_change_taken_as_resolved": "10%"}, "Young's modulus": {"bar": "missed, with an error in a change of 20%, against a bar of 13% and 44% for predicting no change", "least_change_taken_as_resolved": "22%"}, "refractive index": {"bar": "missed, with an error in a change of 11%, against a bar of 3.5% and 22% for predicting no change", "least_change_taken_as_resolved": "13%"}, "mean bond length": {"bar": "missed, with an error in a change of 2.7% among films, against a bar of 2% and 22% for predicting no change", "least_change_taken_as_resolved": "4%"}, "mean coordination number": {"bar": "missed, with an error in a change of 13% (15% among films), against a bar of 10% and 69% for predicting no change", "least_change_taken_as_resolved": "17%"}}, "failed": {"Tauc gap, between like materials": "an error in a change of 29%, against a bar of 9% and 24% for predicting no change"}}, "atoms_in_the_cell": {"Ge": 19, "Sb": 40, "Se": 18, "Te": 24}, "density_g_per_cm3": 5.698, "youngs_modulus_gpa": 29.014, "mean_coordination": 2.851, "mean_bond_length_angstrom": 2.747, "formation_energy_ev_per_atom": 0.005, "refractive_index": 5.073, "tauc_gap_ev": 0.417, "bulk_modulus_gpa": 21.773, "shear_modulus_gpa": 11.352, "hse06_gap_between_levels_at_gamma_ev": 0.555, "failures": ["It gave no response to a field. Its gap in r²SCAN is under 0.25 eV, which is too narrow for a finite field."], "structure_from_the_learned_potential": {"cubic_cell_side_angstrom": 14.558, "positions_angstrom": {"Ge": [[4.28, 13.727, 5.138], [8.101, 1.429, 1.172], [1.971, 1.273, 0.841], [1.729, 13.763, 4.607], [3.389, 2.833, 6.051], [14.15, 1.958, 0.278], [2.549, 9.768, 11.618], [0.735, 7.051, 10.074], [7.288, 6.168, 9.791], [5.601, 9.302, 13.657], [7.316, 7.131, 5.268], [10.843, 4.143, 1.328], [0.321, 14.465, 7.044], [13.703, 12.444, 10.717], [11.737, 11.809, 3.588], [13.878, 9.143, 2.303], [4.512, 9.915, 5.476], [7.094, 2.512, 8.038], [6.252, 4.972, 5.678]], "Sb": [[11.377, 10.259, 13.564], [5.63, 14.029, 2.846], [11.121, 1.856, 9.321], [3.43, 12.595, 13.894], [0.647, 5.784, 2.398], [9.35, 14.271, 11.05], [6.662, 9.329, 3.906], [0.936, 10.98, 13.413], [11.685, 8.858, 9.032], [7.061, 3.867, 1.621], [11.074, 9.625, 5.048], [14.54, 7.734, 6.308], [7.684, 1.923, 11.937], [5.06, 7.516, 2.29], [14.187, 3.98, 4.553], [6.899, 10.848, 11.79], [8.439, 0.067, 3.47], [4.137, 7.662, 12.166], [13.164, 10.304, 6.999], [6.507, 0.203, 13.951], [2.915, 7.197, 4.215], [10.204, 4.831, 6.996], [7.915, 10.905, 8.439], [8.015, 4.867, 13.664], [9.036, 8.954, 12.476], [11.189, 12.854, 7.262], [2.903, 5.446, 0.487], [1.549, 4.351, 12.579], [9.385, 8.785, 2.246], [4.124, 2.849, 12.707], [14.148, 1.557, 12.178], [7.502, 13.798, 8.879], [4.22, 2.956, 1.125], [7.599, 7.739, 0.078], [1.611, 13.543, 10.179], [13.276, 9.67, 11.365], [8.475, 12.736, 13.355], [0.152, 3.602, 8.448], [3.993, 10.019, 1.165], [12.224, 0.642, 1.697]], "Se": [[5.54, 4.469, 7.892], [13.319, 11.505, 1.848], [5.328, 1.146, 5.947], [12.995, 14.136, 8.931], [9.512, 6.971, 11.005], [1.312, 4.869, 6.399], [1.451, 9.254, 9.5], [5.837, 5.073, 12.269], [1.085, 8.955, 0.535], [12.484, 2.678, 7.076], [9.132, 3.791, 9.254], [13.539, 6.572, 8.494], [2.476, 0.425, 13.066], [11.484, 2.654, 3.193], [4.46, 4.456, 4.221], [1.472, 12.435, 7.855], [1.832, 1.564, 8.275], [9.317, 0.209, 7.259]], "Te": [[8.693, 7.359, 7.485], [12.47, 6.501, 4.847], [8.335, 3.323, 5.365], [1.845, 13.388, 1.829], [2.569, 5.202, 9.973], [13.448, 4.488, 0.415], [10.354, 1.832, 14.336], [12.229, 3.498, 11.373], [5.407, 1.573, 10.284], [12.444, 13.947, 4.883], [5.05, 11.958, 6.949], [6.358, 11.552, 1.728], [10.319, 11.269, 9.909], [11.814, 7.967, 0.685], [3.94, 11.929, 10.922], [14.158, 6.91, 12.334], [9.699, 12.501, 2.058], [12.689, 13.71, 12.788], [1.814, 1.828, 4.006], [2.249, 10.132, 4.22], [5.571, 8.343, 9.827], [9.111, 6.261, 3.472], [8.878, 11.362, 5.744], [4.153, 7.686, 6.792]]}}, "structure_relaxed_by_dft": {"cubic_cell_side_angstrom": 14.625, "positions_angstrom": {"Ge": [[4.318, 13.804, 5.143], [7.941, 1.36, 0.944], [1.84, 1.362, 1.159], [1.734, 13.826, 4.661], [3.382, 2.973, 6.009], [14.086, 1.957, 0.413], [2.602, 9.783, 11.756], [0.76, 7.02, 10.254], [7.211, 5.985, 10.07], [5.731, 9.347, 13.692], [7.336, 7.203, 5.372], [10.711, 4.078, 1.369], [0.49, 14.374, 7.047], [13.875, 12.543, 10.705], [11.766, 11.818, 3.478], [13.89, 9.193, 2.247], [4.617, 10.057, 5.52], [6.655, 2.253, 7.917], [6.248, 5.041, 5.739]], "Sb": [[11.467, 10.231, 13.638], [5.563, 14.111, 2.767], [11.241, 1.937, 9.365], [3.391, 12.733, 14.102], [0.644, 5.877, 2.405], [9.275, 14.609, 10.95], [6.802, 9.434, 3.977], [0.958, 11.043, 13.546], [11.69, 8.945, 9.177], [7.065, 3.841, 1.554], [11.076, 9.669, 5.057], [14.591, 7.761, 6.492], [7.174, 1.816, 11.819], [5.161, 7.642, 2.378], [14.145, 4.105, 4.575], [7.136, 10.776, 11.764], [8.341, 0.185, 3.348], [4.202, 7.642, 12.326], [13.166, 10.265, 7.043], [6.457, 14.467, 13.839], [2.979, 7.281, 4.258], [10.069, 4.88, 7.197], [8.092, 11.165, 8.454], [8.124, 4.963, 13.748], [9.189, 8.849, 12.466], [11.442, 13.066, 7.194], [2.939, 5.517, 0.595], [1.662, 4.223, 12.847], [9.458, 8.726, 2.202], [4.137, 2.611, 12.977], [14.215, 1.603, 12.327], [7.741, 14.089, 8.578], [4.214, 3.018, 1.239], [7.702, 7.744, 0.042], [1.805, 13.664, 10.268], [13.418, 9.679, 11.46], [8.717, 12.831, 13.16], [0.156, 3.529, 8.423], [4.126, 10.101, 1.143], [12.046, 0.656, 1.706]], "Se": [[5.376, 4.454, 7.888], [13.172, 11.469, 1.574], [5.392, 1.275, 5.771], [13.223, 14.311, 8.912], [9.531, 6.765, 11.08], [1.278, 4.892, 6.388], [1.506, 9.21, 9.618], [5.953, 5.164, 12.371], [1.163, 9.061, 0.624], [12.711, 2.693, 7.038], [9.181, 3.717, 9.364], [13.613, 6.571, 8.652], [2.441, 0.446, 13.234], [11.363, 2.622, 3.27], [4.477, 4.646, 4.195], [1.628, 12.43, 8.014], [1.902, 1.547, 8.122], [9.733, 0.41, 7.078]], "Te": [[8.629, 7.389, 7.617], [12.544, 6.606, 4.938], [8.353, 3.465, 5.357], [1.658, 13.42, 1.87], [2.615, 5.154, 10.305], [13.41, 4.525, 0.526], [10.26, 1.8, 14.305], [12.323, 3.544, 11.488], [5.067, 1.28, 9.983], [12.84, 13.869, 4.729], [5.195, 12.094, 7.006], [6.44, 11.638, 1.772], [10.53, 11.501, 9.937], [11.828, 7.892, 0.581], [3.975, 11.93, 11.054], [14.129, 6.989, 12.48], [9.706, 12.664, 2.031], [12.742, 13.819, 12.775], [1.685, 1.822, 4.049], [2.343, 10.237, 4.281], [5.652, 8.248, 9.952], [9.158, 6.255, 3.522], [9.005, 11.559, 5.734], [4.274, 7.806, 6.808]]}}, "run_times": ["melt and quench on a learned NEP in LAMMPS, and an anneal on PET-MAD-S 1.6, 6 runs (99 to 101 atoms): 716 to 1,007 s each on 4 vCPUs (AMD EPYC, Intel Xeon).", "r²SCAN+rVV10 relaxation in VASP, 6 runs (99 to 101 atoms): 645 to 1,759 s each on 16 vCPUs (AMD EPYC, Intel Xeon).", "a step, with no result, 4 runs: 105 to 6,996 s each on 16 vCPUs (AMD EPYC, Intel Xeon).", "r²SCAN+rVV10 elastic constants in VASP, 6 runs (99 to 101 atoms): 921 to 1,729 s each on 16 vCPUs (AMD EPYC, Intel Xeon).", "HSE06 levels in VASP, 4 runs (99 to 101 atoms): 154 to 231 s each on 16 vCPUs (AMD EPYC, Intel Xeon).", "r²SCAN optical spectrum in VASP, 4 runs (99 to 101 atoms): 444 to 1,294 s each on 16 vCPUs (AMD EPYC, Intel Xeon)."]}